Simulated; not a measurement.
{"formula": "Na5WO4N", "space_group": "Cmc2_1", "property": "Pockels effect", "method": {"name": "r²SCAN perturbation theory for χ⁽²⁾, the Raman tensors, the Born charges and the vibrations at Γ, in a clamped cell at 0 K and at low optical frequency", "program": "The DFT code, with our own scripts for combining those by Veithen, Gonze and Ghosez's formula", "known_error": "In our tests on ten bulk crystals with gaps over 1.5 eV in r²SCAN, a main entry was typically 16% from the measured one and 0.6 to 1.3 times it, but three or four times off against films of AlN and GaN, and other entries were rougher."}, "notes": ["r is in Voigt's notation, with x, y and z along a, b and c. Symmetry gives the entries that aren't listed, and all change sign in the inverted crystal.", "Each largest value is over all polarisations of the light and directions of the field. The field's sense, which isn't given, is the one that makes r positive, and its parts' signs follow that.", "A field E changes the refractive index n by −n³rE/2.", "The values leave out spin–orbit coupling.", "The remaining notes are on the crystal's structure and ground state.", "In a wide-gap oxide of Ti, V, Nb, Ta, Mo or W, the gap in r²SCAN is typically 0 to 15% below the measured edge of absorption, by our tests."], "values": {"largest_r_pm_per_V": 1.63, "largest_n3r_pm_per_V": 8.26, "largest_n3r_over_the_permittivity_along_the_field_pm_per_V": 0.76, "of_the_largest_r": {"light_polarised": "along c", "field": "along c", "electrons_part_pm_per_V": 0.75, "ions_part_pm_per_V": 0.87, "clamped_permittivity_along_the_field": 10.8, "vibrations_that_give_most": [{"frequency_cm-1": 106, "part_pm_per_V": 0.4, "kinetic_energy": "86% on Na"}, {"frequency_cm-1": 215, "part_pm_per_V": -0.2, "kinetic_energy": "85% on Na"}, {"frequency_cm-1": 545, "part_pm_per_V": 0.16, "kinetic_energy": "91% on O"}]}, "r_pm_per_V": {"r33": -1.63, "r23": 1.04, "r42": 0.51, "r51": -0.46, "r13": 0.1}, "electrons_parts_pm_per_V": {"r33": -0.75, "r23": 0.61, "r42": 0.62, "r51": 0.14, "r13": 0.14}, "ions_parts_pm_per_V": {"r33": -0.87, "r23": 0.43, "r42": -0.11, "r51": -0.6, "r13": -0.04}, "refractive_indices_for_light_polarised": {"along a": 1.734, "along b": 1.739, "along c": 1.719}}, "structure": {"cell": {"a": 9.808, "b": 5.758, "c": 10.557}, "sites": [["Na", "4a", 0, 0.0878, 0], ["Na", "8b", 0.1848, 0.1511, 0.2308], ["Na", "8b", 0.1919, 0.4816, 0.4799], ["W", "4a", 0, 0.2906, 0.7156], ["O", "8b", 0.1354, 0.2221, 0.8459], ["O", "8b", 0.1366, 0.1691, 0.6012], ["N", "4a", 0, 0.4057, 0.1859]], "relaxed_in": "r²SCAN", "starting_structure": "a calculated one from the Materials Project"}, "ground_state": {"method": "r²SCAN", "program": "dft", "energy_above_hull_meV_per_atom": 0, "magnetic_order": "none"}, "notes_on_the_results": {"notes": ["The electrons' response keeps r²SCAN's own gap, which is about 3.8 eV on its k-mesh, though a mesh can miss the band edges. The cell is clamped, as above its acoustic resonances, so the part that a piezoelectric strain adds is left out.", "The product n³r is largest for about the same light and field as r.", "The ratio of n³r to the clamped permittivity along the field is largest for about the same light and field as r."]}, "run_times": {"this_property": ["r²SCAN DFPT Raman tensors and χ⁽²⁾ with their ground state (22 atoms, 18 k-points, 32-point k-mesh for the density and further k-points of its own for the field's response): 73 s on 16 vCPUs (AMD EPYC).", "r²SCAN DFPT Γ-point phonons, permittivity and Born charges with their ground state (22 atoms, 32 k-points, further k-points of its own for the field's response): 43 s on 16 vCPUs (AMD EPYC).", "Together these used 31 vCPU-minutes."]}}